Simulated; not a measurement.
{"formula": "Sc4NiRh2Ga", "space_group": "R-3m", "property": "electric field gradients and quadrupole couplings", "method": {"name": "r²SCAN", "program": "our DFT code", "known_error": "In our tests on 74 crystals, 83 quadrupole couplings of various elements lay typically 10% from the measured ones, and within 25% four times in five, though small ones can be far off."}, "notes": ["The gradients are for atoms at rest. Vzz is the tensor's principal value of largest size. A coupling is the size of eQVzz/h, for the isotope's tabulated quadrupole moment Q (Stone, IAEA, INDC(NDS)-0833, 2021). A site's number counts its element's sites in the structure's order.", "The gradient at Ni is less sure than the known error says. In our repeats of gradients over 0.3 × 10²¹ V/m² that passed our other checks, our DFT code's and VASP's sizes differed by over a quarter at 17 of 48 sites of Ni and 12 of 44 of Ir, against 4% of all others."], "caution": "Some of these results are doubtful; see the notes after them.", "structure": {"cell": {"a": 4.568, "c": 22.493}, "sites": [["Sc", "6c", 0, 0, 0.1209], ["Sc", "6c", 0, 0, 0.3718], ["Ni", "3a", 0, 0, 0], ["Rh", "6c", 0, 0, 0.2504], ["Ga", "3b", 0, 0, 0.5]], "relaxed_in": "r²SCAN", "starting_structure": "a calculated one from the Alexandria database"}, "values": {"sites": {"Sc1": {"Vzz_1e21_V_per_m2": -0.24, "asymmetry": 0.0, "isotope": "45Sc", "quadrupole_coupling_size_MHz": 1.29, "highest_NQR_line_MHz": 0.277}, "Sc2": {"Vzz_1e21_V_per_m2": 0.42, "asymmetry": 0.0, "isotope": "45Sc", "quadrupole_coupling_size_MHz": 2.23, "highest_NQR_line_MHz": 0.478}, "Ni": {"Vzz_1e21_V_per_m2": 0.6, "asymmetry": 0.0, "isotope": "61Ni", "quadrupole_coupling_size_MHz": 2.34, "highest_NQR_line_MHz": 1.17}, "Rh": {"Vzz_1e21_V_per_m2": -0.27, "asymmetry": 0.0}, "Ga": {"Vzz_1e21_V_per_m2": 0.27, "asymmetry": 0.0, "Vzz_axis": "along c (towards a neighbouring Sc)", "isotope": "69Ga", "quadrupole_coupling_size_MHz": 1.1, "highest_NQR_line_MHz": 0.552}}}, "ground_state": {"method": "r²SCAN", "program": "our DFT code", "energy_above_hull_meV_per_atom": 57, "magnetic_order": "none"}, "notes_on_the_results": {"notes": ["By Löwdin's projections, Ga's p orbital along the axis of Vzz holds 0.95 electrons, and the two across it 0.95 each on average. These counts move charge from anions to cations, so they compare only between sites with like neighbours, and to about 0.03 electron. In our tests an imbalance of under 0.2 electron followed the gradient poorly.", "At Sc1, Sc2, Ni and Rh, a coarser mesh of k-points may change the gradient by up to a quarter, or by 0.04 × 10²¹ V/m² where it is small."]}, "run_times": {"this_property": ["Our DFT code, r²SCAN single point with electric field gradients (8 atoms, 2,916 k-points): 16 s on 16 vCPUs (AMD EPYC).", "Our DFT code, r²SCAN single point with electric field gradients (8 atoms, 1,372 k-points): 34 s on 4 vCPUs (AMD EPYC).", "Our DFT code, r²SCAN single point (8 atoms, 864 k-points): 25 s on 4 vCPUs (AMD EPYC).", "Together these used 8.2 vCPU-minutes."]}}